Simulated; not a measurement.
{"formula": "LiCoO2", "space_group": "R-3m", "property": "the optical frequencies, with the atoms that move in each", "method": {"name": "lattice dynamics at Γ, starting from the crystal as relaxed in LDA", "program": "our DFT code", "run_in": "LDA", "as_run": ["Our DFT code calculated the vibrations at Γ by perturbation theory in LDA, for the relaxed crystal."], "in_general": "The harmonic frequencies at the zone centre of the primitive cell are calculated in the ground state's own method and magnetic order, for a metal or an insulator. They leave out the longitudinal shift, anharmonicity and the rest of the zone, so they can't show that a crystal is stable. Against 15 or more crystals' measurements, r²SCAN's and HSE06's highest frequency was typically 2 or 3% off, more if soft. Our DFT code gives the force constants, or VASP the forces on displaced atoms, from which our own scripts take them. The scripts impose the crystal's symmetry and the acoustic sum rule, and find the modes."}, "notes": ["Our DFT code calculated the vibrations at Γ by perturbation theory in LDA, for the relaxed crystal."], "values": {"lowest_optical_vibration_at_Γ_in_cm⁻¹": 249, "highest_vibration_at_Γ_without_the_longitudinal_shift_in_cm⁻¹": 604}, "structure": {"cell": {"a": 2.786, "c": 13.542}, "sites": [["Li", "3a", 0, 0, 0], ["Co", "3b", 0, 0, 0.5], ["O", "6c", 0, 0, 0.2395]], "relaxed_in": "LDA", "starting_structure": "a measured one from the Crystallography Open Database"}, "notes_on_the_results": {"notes": ["Optical vibrations at Γ in cm⁻¹, each with the element that has the largest share of its kinetic energy: 249 (×2, 93% Li), 404 (86% Li), 486 (×2, 100% O), 538 (53% O), 563 (×2, 66% O), 604 (100% O). In a polar crystal these are the transverse frequencies.", "Each element's frequency in cm⁻¹, if one of its atoms moved in every primitive cell, all in step, with the other atoms held, as a root mean square over sites and directions: Li 304, Co 335 and O 489. That leaves out the forces between an atom and its own copies, the nearest 2.8 Å away, so an atom that moved alone could be far faster. The root mean square of all the frequencies at Γ, with the three acoustic ones as zero, is 413 cm⁻¹."]}, "run_times": {"this_calculation": ["Our DFT code, LDA DFPT Γ-point phonons with their ground state (4 atoms, 864 k-points): 17 s on 4 vCPUs (Intel Xeon)."]}}